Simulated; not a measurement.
{"formula": "BaCrS2", "space_group": "P4/nmm", "property": "pair of antisites", "of": {"defect": "Ba and Cr on each other's sites", "ends_as": "another defect, in which an exchanged atom lies far from the site that it was given", "charge": 0}, "method": {"name": "r²SCAN supercell, relaxed in a fixed cell", "program": "dft", "known_error": "It wasn't checked against measurement; in our tests larger cells changed it by up to 0.52 eV, and may change it by more where the two atoms aren't neighbours or leave their sites."}, "notes": ["Two nearby atoms of unlike elements, from among Ba and Cr, were exchanged in an antiferromagnetic supercell of 80 atoms that repeats every 10.3 Å, and all atoms were relaxed in the fixed cell.", "The remaining notes are on the crystal's structure and ground state.", "r²SCAN can give a metal moments that are too large, or that the real one lacks, and can choose the wrong order.", "r²SCAN puts the magnetic metals Cr, Fe and Co too low in energy beside many of their compounds, so this crystal's energy above the hull may be too high."], "caution": "The crystal's structure or ground state is in some doubt; see the notes after the results.", "structure": {"origin_choice": 2, "cell": {"a": 4.615, "c": 9.147}, "sites": [["Ba", "2c", 0.25, 0.25, 0.3114], ["Cr", "2c", 0.25, 0.25, 0.9158], ["S", "2a", 0.75, 0.25, 0], ["S", "2c", 0.25, 0.25, 0.6512]], "relaxed_in": "r²SCAN", "starting_structure": "a measured one from the Crystallography Open Database"}, "values": {"energy_to_exchange_two_nearby_atoms_eV": 4.23}, "ground_state": {"method": "r²SCAN", "program": "dft", "energy_above_hull_meV_per_atom": 14, "magnetic_order": "antiferromagnetic", "kind_of_order_is_decided_in_this_method": false}, "notes_on_the_results": {"notes": ["The cheapest pair that stays exchanged is Ba–Cr (3.62 Å), whose exchange takes 4.23 eV.", "The exchanged Cr ends 1.7 Å from the site that it was given, so the energy is that of what the swap turns into, and not of a plain pair of antisites. The distances that shorten by 0.4 Å or more, to under 3.6 Å, are 2 Ba–S from 3.67 to 3.07 Å, 1 Ba–Cr from 4.62 to 3.38 Å, 1 Ba–S from 3.67 to 3.23 Å, 2 Cr–S from 3.28 to 2.49 Å, 1 Cr–S from 3.67 to 2.52 Å, 1 Cr–S from 3.11 to 2.53 Å and 2 more, which may include new bonds. In all, 1 Cr and 2 S move by 0.7 to 1.7 Å.", "The exchanged atoms' moments: Cr −3.5 μB, against −3.3 on its own site. Each is counted in a sphere whose size follows the atom's shortest bond, so part of a change can come from that. It has a net moment of 0.13 μB.", "A learned potential (PET-OMat) gave DFT its first guess. It also pushed the atoms around this pair to look for other minima, and the lowest that it reached in that way led DFT to the same energy as another starting structure. Ba–Cr (3.87 Å) doesn't count, since on relaxing one of the two atoms goes back to its own site. But the exchange of Ba–Cr (3.87 Å) then leaves another defect, with an atom of Cr 4.4 Å from the nearest Cr site. That takes only about 1.8 eV, on the relaxation's k-points and with no further check, so the crystal may disorder more easily than its swap suggests.", "The remaining notes are on the crystal's structure and ground state.", "The crystal's relaxation began in space group Pmmn with 8 atoms in the primitive cell, and ended within 0.03 Å of the higher symmetry of space group P4/nmm.", "The magnetic order is undecided, since the lowest states are too close to rank with confidence.", "The Cr ions lie on a symmetry axis and, by a rough count from the net moment, may have their d level partly filled, and no run started from a Jahn–Teller distortion that alternates from ion to ion. So r²SCAN could have missed a gap that needs such a distortion, or an order of the orbitals or charges.", "The ground state's bands, in r²SCAN, touch or overlap only slightly, and that functional can close a real gap."]}, "run_times": {"this_property": ["The learned potential PET-OMat, relaxations of a supercell with an antisite pair (80 atoms, 2 defect positions): 57 s on 16 vCPUs (AMD EPYC).", "r²SCAN relaxation in a fixed cell, 4 runs (80 atoms, 12 k-points, spin-polarised): from 8.0 min (5 steps) to 20 min (21 steps) on 16 vCPUs (Intel Xeon), summing to 48 min.", "r²SCAN single point, 4 runs (spin-polarised): from 1.7 min (16 atoms, 450 k-points) to 3.4 min (80 atoms, 12 k-points) on 16 vCPUs (Intel Xeon), summing to 11 min.", "r²SCAN single point (16 atoms, 60 k-points, spin-polarised): 51 s on 4 vCPUs (Intel Xeon).", "r²SCAN single point (80 atoms, 90 k-points, spin-polarised): 7.9 min on 32 vCPUs (Intel Xeon).", "Together these used 20 vCPU-hours.", "Its runs, timed or not, include those on the perfect crystal."]}}